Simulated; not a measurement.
{"property": "how strain changes a hop's barrier", "host": "rock-salt TaC", "formula": "TaC", "defect": "Nb on a site of Ta paired with a vacancy of Ta", "symbol": "Nb_Ta–v_Ta", "method": "Plane-wave PAW DFT, in a supercell of 128 sites with 4×4×4 k-points, Methfessel–Paxton smearing of 0.2 eV and the defect's own symmetry, at 0 K and without vibrations, dispersion or spin–orbit coupling. The starts are the lowest form and the highest saddle of the lowest path for long-range travel that a search with elastic bands had found in r²SCAN, without strain and with an older build. That path keeps the vacancy within 4.5 Å of the guest. PBEsol relaxed the atoms to 0.005 eV/Å without strain, and to 0.01 at each strain of the series. The saddle, to twice those forces, came from a minimum-mode search on 2×2×2 k-points that tested its curvature and order once but not its ends, and was mostly followed by relaxations across that mode and our own Newton steps along it. r²SCAN and RPBE each moved the atoms again, without strain. Each method has its own lattice and elastic constants, and its cutoff's middle is 390 eV in PBEsol, 450 eV in r²SCAN and 390 eV in RPBE. Each relaxed cell was searched for lower electronic states of that symmetry. A strained one starts from the unstrained structure and magnetic order, so another form may come lower under strain. Dipoles come from the stress less the perfect supercell's, averaged over the defect's own symmetry.", "known_error": "This kind missed its check against measurements. The main methods missed five measured migration volumes, all small and four of them in metals, by 93% of their mean size on average, and one in its sign. PBEsol came within 15% on average of ten activation volumes of diffusion in Cu, Ag, Au and Al, but those are mostly the vacancy's formation. Five interstitials' anisotropies at rest in bcc metals came within 4% on average, though four were measured only as one range. No compound or saddle's anisotropy was checked. The k-mesh suits the barrier and the migration volume, in which its error mostly cancels, but is coarse for each state's own relaxation volume and dipole. ", "definitions": "Strain and stress are positive in tension. The conventional cell's a lies along x and its b in the plane of x and y, and tensors are listed as xx, yy, zz, yz, xz and xy. The elastic dipole is minus the formation energy's slope in the strain, with the atoms' chemical potentials fixed. The relaxation volume is that energy's slope in the pressure, where 1 Å³ is 6.24 meV/GPa. It's the crystal's change of volume at a fixed number of sites. An atom's listed neighbours are only its nearest, and may leave out bonds that are over about a tenth longer. So these volumes and the series leave out the new site that a vacancy's atom may take elsewhere, which its formation volume and enthalpy would include. The barrier is the saddle's energy over the lowest form's, which needn't lie beside it, and leaves out the defect's formation. The migration dipole is the saddle's less the mean over the lowest form's orientations, and a positive migration volume means that pressure raises the barrier. Under biaxial strain the crystal is a film on the named plane with a free face, and under uniaxial stress a bar along the named direction with free sides, both by linear elasticity. Slopes are for the printed orientation under each equivalent plane or direction. The series takes at each sign the one that lowers the energy most, as if the defect could turn, and does so for the form and the saddle separately, so it gives the easiest copy of this hop, which needn't be enough for long-range travel. The barrier's slopes hold only while a strain splits the lowest form's orientations by less than kT.", "notes": ["Another saddle on the path lay within 0.15 eV of this one, and could become the highest under strain.", "Another form lay within 0.15 eV of the lowest, and could fall below it under strain.", "Another path's top lay within 0.15 eV of this saddle, and could come lower under strain."], "host_crystal": {"space_group": "Fm-3m", "a_b_c_Å": {"PBEsol": [4.439, 4.439, 4.439], "r²SCAN": [4.462, 4.462, 4.462], "RPBE": [4.495, 4.495, 4.495]}, "volume_per_atom_Å3": {"PBEsol": 10.93, "r²SCAN": 11.1, "RPBE": 11.36}, "bulk_modulus_GPa": {"PBEsol": 341, "r²SCAN": 336, "RPBE": 310}, "elastic_constants_in_PBEsol_GPa": {"C11": 774, "C12": 125, "C44": 185}}, "lowest_form": {"structure_in_PBEsol": {"point_group_within_0.04_Å": "4mm", "in_words": "One Nb has 6 C at 2.20 to 2.26 Å, and lies on a site of Ta, which in the perfect crystal has 6 neighbours at a mean 2.22 Å. A site of Ta, which in the perfect crystal has 6 neighbours at a mean 2.22 Å, is empty, with 6 C at 2.23 to 2.25 Å from its middle.", "nearest_atoms_Å": ["Nb 0.00 0.00 -2.24", "C 0.00 0.00 -4.44", "C 2.23 0.00 -2.19", "C 0.00 -2.23 -2.19", "C 0.00 0.00 0.02", "C 0.00 2.23 -2.19", "C -2.23 0.00 -2.19", "C -2.25 0.00 2.24", "C 0.00 2.25 2.24", "C 0.00 -2.25 2.24", "C 0.00 0.00 4.49", "C 2.25 0.00 2.24"]}, "Bader_charges_and_volumes_in_PBEsol": "Nb +1.68 e and 10.9 Å³; the perfect host's C -1.86 e and 10.9 Å³; the perfect host's Ta +1.86 e and 10.9 Å³", "elastic_dipole_eV": {"PBEsol": [-5.1, -5.1, -5.6, 0.0, 0.0, 0.0], "r²SCAN": [-4.0, -4.0, -4.6, 0.0, 0.0, 0.0], "RPBE": [-4.4, -4.4, -4.9, 0.0, 0.0, 0.0]}, "relaxation_volume_Å3": {"PBEsol": -2.5, "r²SCAN": -2.0, "RPBE": -2.4}}, "saddle": {"structure_in_PBEsol": {"point_group_within_0.04_Å": "m", "in_words": "One Nb has 6 C at 2.15 to 2.38 Å, and lies 0.22 Å from a site of Ta, which in the perfect crystal has 6 neighbours at a mean 2.22 Å. One Ta lies between the sites, with 2 C at 1.96 to 1.97 Å. A site of Ta, which in the perfect crystal has 6 neighbours at a mean 2.22 Å, is empty, with 4 C at 2.07 to 2.25 Å and 2 C at 2.48 to 2.50 Å from its middle. A second has the same distances. The host's other largest moves are C by 0.37 Å and C by 0.36 Å.", "nearest_atoms_Å": ["Nb -1.66 -0.93 0.93", "Ta 0.34 0.31 -0.31", "C 0.71 -1.06 1.06", "C 0.69 1.68 -1.68", "C -1.40 -0.70 -1.34", "C -1.40 1.34 0.70", "C 2.81 1.40 0.78", "C -1.56 -3.08 0.81", "C -1.56 -0.81 3.08", "C 2.81 -0.78 -1.40", "C -3.81 -0.81 0.81", "C 0.67 1.41 3.04", "C 0.67 -3.04 -1.41", "C 0.67 -0.79 -3.67", "C 0.67 3.67 0.79"]}, "Bader_charges_and_volumes_in_PBEsol": "Nb +1.60 e and 10.9 Å³; Ta +1.79 e and 12.5 Å³", "elastic_dipole_eV": {"PBEsol": [-8.0, 17.6, 17.6, -12.9, 0.2, -0.2], "r²SCAN": [-1.4, 18.7, 18.7, -12.8, 0.3, -0.3], "RPBE": [-3.1, 17.5, 17.5, -12.3, 0.3, -0.3]}, "relaxation_volume_Å3": {"PBEsol": 4.3, "r²SCAN": 5.7, "RPBE": 5.5}}, "hop": {"largest_moves_between_its_ends": "Ta by (0.0, 2.1, 2.1) Å", "barrier_eV": {"PBEsol": 5.6, "r²SCAN": 5.36, "RPBE": 5.19}, "migration_dipole_eV": {"PBEsol": [-2.7, 22.9, 22.9, -12.9, 0.2, -0.2], "r²SCAN": [2.8, 22.9, 22.9, -12.8, 0.3, -0.3], "RPBE": [1.5, 22.1, 22.1, -12.3, 0.3, -0.3]}, "migration_volume_Å3": {"PBEsol": 6.7, "r²SCAN": 7.7, "RPBE": 7.9}, "slopes_of_the_barrier": {"meV_per_%_of_biaxial_strain": {"(0 0 1), (0 1 0)": {"PBEsol": -128, "r²SCAN": -175, "RPBE": -158}, "(1 0 0)": {"PBEsol": -466, "r²SCAN": -448, "RPBE": -436}}, "meV_per_%_of_strain_under_uniaxial_stress": {"[1 0 0]": {"PBEsol": 90, "r²SCAN": 41, "RPBE": 51}, "[0 1 0], [0 0 1]": {"PBEsol": -201, "r²SCAN": -190, "RPBE": -185}}}, "classical_rates_with_an_assumed_prefactor_of_1e13_per_s": {"at_400_°C": {"log10_of_hops_per_s": {"PBEsol": -28.9, "r²SCAN": -27.2, "RPBE": -25.8}, "factor_at_1_GPa_of_pressure": {"PBEsol": 0.48, "r²SCAN": 0.44, "RPBE": 0.43}, "range_of_the_methods_in_decades": 3.1}}}, "agreement_of_the_methods": "Each of the defect's volumes and slopes has 3 methods. Of the 7 that aren't close to zero, they agree on every sign, and their range is a median 19% of the largest size.", "series_in_PBEsol": {"hydrostatic_pressure": {"volume_change_%": [-1.5, 0.0, 1.5], "pressure_GPa": [5.29, 0.0, -4.95], "lowest_form": {"mean_distance_from_Nb_to_its_6_nearest_C_Å": [2.219, 2.229, 2.24], "mean_distance_from_an_empty_site_of_Ta_to_its_neighbours_Å": [2.226, 2.245, 2.263]}, "saddle": {"mean_distance_from_Nb_to_its_6_nearest_C_Å": [2.226, 2.238, 2.251], "mean_distance_from_an_empty_site_of_Ta_to_its_neighbours_less_any_that_has_left_its_site_Å": [2.264, 2.282, 2.299]}, "barrier_eV": [5.811, 5.6, 5.38]}, "biaxial_strain_on_(0 0 1)_unless_another_is_named": {"strain_%": [-2.0, -1.0, 0.0, 1.0, 2.0], "stress_GPa": [-19.39, -9.12, 0.0, 8.07, 15.18], "volume_change_per_unit_strain": 1.68, "lowest_form": {"plane": ["(0 1 0)", "(0 1 0)", null, "(0 0 1)", "(0 0 1)"], "mean_distance_from_Nb_to_its_6_nearest_C_Å": [2.208, 2.218, 2.229, 2.243, 2.258], "mean_distance_from_an_empty_site_of_Ta_to_its_neighbours_Å": [2.203, 2.224, 2.245, 2.265, 2.284]}, "saddle": {"plane": ["(0 0 1)", "(0 0 1)", null, "(1 0 0)", "(1 0 0)"], "mean_distance_from_Nb_to_its_6_nearest_C_Å": [2.207, 2.222, 2.238, 2.248, 2.259], "mean_distance_from_an_empty_site_of_Ta_to_its_neighbours_less_any_that_has_left_its_site_Å": [2.242, 2.261, 2.282, 2.3, 2.317]}, "barrier_eV": [5.698, 5.692, 5.6, 5.139, 4.677]}, "uniaxial_stress_along_[1 0 0]_unless_another_is_named": {"strain_%": [-1.0, 0.0, 1.0], "stress_GPa": [-7.78, 0.0, 7.0], "volume_change_per_unit_strain": 0.72, "lowest_form": {"direction": ["[0 0 1]", null, "[1 0 0]"], "mean_distance_from_Nb_to_its_6_nearest_C_Å": [2.226, 2.229, 2.235], "mean_distance_from_an_empty_site_of_Ta_to_its_neighbours_Å": [2.236, 2.245, 2.253]}, "saddle": {"direction": ["[1 0 0]", null, "[0 1 0]"], "mean_distance_from_Nb_to_its_6_nearest_C_Å": [2.229, 2.238, 2.243], "mean_distance_from_an_empty_site_of_Ta_to_its_neighbours_less_any_that_has_left_its_site_Å": [2.272, 2.282, 2.29]}, "barrier_eV": [5.486, 5.6, 5.392]}}, "run_times": ["PBEsol relaxation and search for lower states of the perfect supercell, in the DFT code (128 atoms): 167 s on 32 vCPUs (AMD EPYC).", "PBEsol relaxation and search for lower states, in the DFT code (127 atoms): 1,337 s on 32 vCPUs (Intel Xeon).", "PBEsol relaxations and searches for lower states under strain of the perfect supercell, in the DFT code, 7 runs (128 atoms): 523 to 2,803 s each on 32 vCPUs (AMD EPYC, Intel Xeon).", "PBEsol relaxations and searches for lower states under strain, in the DFT code, 3 runs (127 atoms): 1,705 to 3,945 s each on 32 vCPUs (AMD EPYC, Intel Xeon).", "PBEsol saddle search, in the DFT code (127 atoms): 1,091 s on 32 vCPUs (Intel Xeon).", "PBEsol saddle search and search for lower states, in the DFT code (127 atoms): 1,679 s on 32 vCPUs (AMD EPYC).", "PBEsol saddle searches and searches for lower states under strain, in the DFT code, 3 runs (127 atoms): 1,845 to 3,670 s each on 32 vCPUs (AMD EPYC).", "PBEsol saddle searches and searches for lower states under strain, in the DFT code, in which at least one calculation stopped for want of memory, 2 runs (127 atoms): 640 to 1,424 s each on 32 vCPUs (AMD EPYC).", "r²SCAN relaxation and search for lower states of the perfect supercell, in the DFT code (128 atoms): 275 s on 32 vCPUs (Intel Xeon).", "r²SCAN relaxation and search for lower states, in the DFT code (127 atoms): 1,894 s on 32 vCPUs (AMD EPYC 9755).", "r²SCAN saddle search and search for lower states, in the DFT code (127 atoms): 3,200 s on 32 vCPUs (Intel Xeon 6975P-C).", "RPBE relaxation and search for lower states of the perfect supercell, in the DFT code (128 atoms): 136 s on 32 vCPUs (AMD EPYC).", "RPBE relaxation and search for lower states, in the DFT code (127 atoms): 968 s on 32 vCPUs (AMD EPYC 9755).", "RPBE saddle search and search for lower states, in the DFT code (127 atoms): 1,859 s on 32 vCPUs (AMD EPYC 9755)."]}